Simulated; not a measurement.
{"formula": "CoMn(PO4)2", "space_group": "P2_1/m", "property": "band gap and magnetic moments under pressure", "method": {"name": "r²SCAN+U (U = 2.3 eV on Co and 1.7 eV on Mn), from cells of slightly less and more volume with the shape and atoms relaxed, at 0 K", "program": "dft", "known_error": "In our tests of r²SCAN on nine mostly stiff crystals without moments, the gap's dE/d ln V was on average 1.0 eV from the measured one and its dE/dP 7 meV per GPa, though a soft crystal's error per GPa can be many times that, and those tests say nothing of a magnet's slopes."}, "notes": ["The remaining notes are on the crystal's structure and ground state.", "In our tests on oxides, the gap in r²SCAN with a U missed measured ones by 0.5 eV on average, and was about as often too wide as too narrow.", "r²SCAN+U can choose the wrong magnetic order, or give one to a crystal that really has none."], "caution": "Some of these results are doubtful; see the notes after them.", "values": {"gap_slope_with_pressure_meV_per_GPa": -5.2, "gap_slope_with_log_volume_eV": 0.35, "least_direct_gap_slope_with_log_volume_eV": 0.35, "log_moment_slope_with_log_volume": 0.12, "hydrostatic_bulk_modulus_GPa": 66.7}, "structure": {"cell": {"a": 4.738, "b": 5.809, "c": 9.732, "beta": 91.42}, "sites": [["Co", "2e", 0.0687, 0.25, 0.2803], ["Mn", "2e", 0.4264, 0.25, 0.7823], ["P", "2e", 0.6034, 0.25, 0.0934], ["P", "2e", 0.8944, 0.25, 0.5942], ["O", "2e", 0.2147, 0.25, 0.6192], ["O", "2e", 0.2889, 0.25, 0.1142], ["O", "2e", 0.6628, 0.25, 0.9395], ["O", "2e", 0.8309, 0.25, 0.4414], ["O", "4f", 0.247, 0.5421, 0.3319], ["O", "4f", 0.2411, 0.5456, 0.8334]], "relaxed_in": "r²SCAN+U (U = 2.3 eV on Co and 1.7 eV on Mn)", "starting_structure": "a calculated one from the Materials Project"}, "ground_state": {"method": "r²SCAN+U", "program": "dft", "energy_above_hull_meV_per_atom": 33, "band_gap_eV": 0.99, "magnetic_order": "antiferromagnetic", "kind_of_order_is_decided_in_this_method": false}, "notes_on_the_results": {"notes": ["With 2% less and more volume (steps of 0.02 in ln V), and the shape and atoms relaxed, in the same magnetic order, the pressure changes by +1.40 and −1.27 GPa, which is a bulk modulus of 66.7 GPa. Each 1% of volume changes a by 0.39%, b by 0.30% and c by 0.31%, and the angles too.", "The r²SCAN+U gap changes by −8 meV when squeezed and by +6 meV when stretched, so dE/d ln V is 0.35 eV and dE/dP is −5.2 meV per GPa.", "The gap stays direct, so the least direct gap has nearly the same slope.", "The integral of the spin density's size, which is 0.66 μB per atom, changes by −0.24% when squeezed and by +0.26% when stretched, so d ln m/d ln V is 0.12.", "A slope of under 1 eV in the volume is within the method's error, so even its sign is unsure."]}, "run_times": {"this_property": ["r²SCAN+U relaxation in a fixed cell, 7 runs (48 atoms, 84 k-points, spin-polarised): from 93 s (3 steps) to 3.1 min (6 steps) on 16 vCPUs, summing to 18 min.", "r²SCAN+U single point with band energies, 3 runs (48 atoms, 84 k-points, bands at 37 k-points, spin-polarised): 53 to 67 s each on 16 vCPUs (AMD EPYC), summing to 2.9 min.", "Together these used 5.5 vCPU-hours."]}}